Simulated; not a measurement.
{"property": "migration barrier of a dopant or an impurity", "host": "GaAs", "host_structure": "zinc-blende", "guest": "P", "defect": "interstitial P", "charge": -1, "unpaired_electrons": 0, "choice_of_charge": "A rough first look in r²SCAN tried the charges +3, +1, 0 and −1. This one was taken as the lowest of those over part of the gap. It needn't be the stable one at a given Fermi level.", "definition": "The highest point of the lowest path that was found on which the guest can travel without end in at least one direction, counted from the defect's lowest form (a form is a relaxed local minimum), at a fixed charge and spin. As for diffusion in equilibrium, the path needn't pass through that form, though a guest that starts there has to get out of it first. The guest may take a host atom's site while that atom stays beside it (within 3.3 Å for the lowest form, unless the path has a lower one, and about 4.7 Å on the way, or 0.3 Å more in the larger cell). It leaves out the energy to form the defect, and any trapping at others.", "method": "Plane-wave PAW DFT in our DFT code, on the host's r²SCAN lattice, with the supercell fixed and all atoms free. Forms were relaxed from many starts and joined by climbing-image elastic bands, in r²SCAN at 420 eV, in 64 sites with 2×2×2 k-points. The search then went on from its low forms and hops in 216 sites with one mean-value k-point. In all it took 101 relaxations and 86 bands in r²SCAN. r²SCAN's barrier is from single points on the deciding structures, at 520 eV with 2×2×2 k-points. HSE06's adds to each of those the change from r²SCAN to HSE06 in the 64-site cell, where both relaxed the forms and the bands. HSE06 had no search of its own. The barrier has no spin polarisation. Single points at 420 eV, with the searches' k-points, then tested the lowest form and the highest saddle against r²SCAN's triplet and, if that lay under 2.5 eV above, against a start with opposite spins. Warnings about magnetism can come from those. A charged cell has a uniform background, and no correction, which would nearly cancel in a barrier. There is no zero-point, thermal, spin–orbit or added dispersion term.", "known_errors": "Against measured barriers of interstitials, r²SCAN missed 13 in covalent semiconductors, mostly silicon, by 0.11 eV on average (at worst 0.75 too low); 5 of H, Li and He in TiO₂, SnO₂ and In₂O₃ by 0.42 eV on average (at worst 1.15 too low); and 10 loosely measured ones, most in nitrides, by 0.43 eV on average (at worst 1.15 too low). HSE06 did about as well. None was of a halogen or in HfO₂, ZrO₂ or Al₂O₃, and a measured barrier can include trapping or be along a harder direction. The search can miss a lower form or path. A second one, with other random starts and twice the effort, moved 3 of 97 barriers by over 0.1 eV. VASP, on the same structures, came within 0.02 eV of 18 r²SCAN barriers of closed-shell defects in hosts with a gap, on average, and 0.11 at worst.", "migration_barrier_eV": {"r2SCAN": 0.88, "HSE06": 0.92}, "r2SCAN_barrier_is_for_travel": "in all three dimensions", "directions": {"about": "These are r²SCAN's as relaxed, and those by extent count from form A. Directions and planes are in the conventional cell, and stand for their equivalents, which together may span more dimensions than one path does. All but the lowest had a lighter search, and so are upper bounds.", "r2SCAN_barriers_by_extent_of_travel_eV": {"in all three dimensions": 0.8}}, "path": {"about": "Structures and energies here are r²SCAN's as relaxed, before the final single points, and energies count from form A. A letter stands for all of a form's copies by symmetry, and a hop may be taken either way. Up to five of the lowest forms are listed, with those on the path. Other atoms than those named may lie well off their sites.", "forms": {"A": {"r2SCAN_energy_eV": 0.0, "is": "P between the sites. Nearest to the guest are 1 As at 2.25 Å and 2 Ga at 2.26 to 2.30 Å."}, "B": {"r2SCAN_energy_eV": 0.16, "is": "P on a site of As, with a displaced As atom 3.2 Å from it. Nearest to the guest are 4 Ga at 2.33 to 2.40 Å."}, "C": {"r2SCAN_energy_eV": 0.19, "is": "P on a site of As, with a displaced As atom 3.0 Å from it. Nearest to the guest are 4 Ga at 2.33 to 2.42 Å."}, "D": {"r2SCAN_energy_eV": 0.63, "is": "P between the sites. Nearest to the guest are 1 Ga at 2.28 Å and 2 As at 2.30 to 2.32 Å."}, "E": {"r2SCAN_energy_eV": 0.64, "is": "P 0.5 Å from a site of As, with a displaced As atom 2.3 Å from it. Nearest to the guest are 1 As at 2.32 Å and 3 Ga at 2.32 to 2.47 Å."}}, "hops": [{"hop": 1, "between": ["A", "A"], "largest_moves": "P by 1.8 Å, As by 1.1 Å and As by 1.1 Å", "r2SCAN_energies_along_it_eV": [0.0, 0.07, 0.32, 0.8, 0.38, 0.0, 0.0], "is_the_highest": true}, {"hop": 2, "between": ["A", "A"], "largest_moves": "As by 1.5 Å", "r2SCAN_energies_along_it_eV": [0.0, 0.16, 0.4, 0.15, 0.01]}, {"hop": 3, "between": ["A", "A"], "largest_moves": "P by 1.4 Å", "r2SCAN_energies_along_it_eV": [0.0, 0.13, 0.31, 0.14, 0.0]}, {"hop": 4, "between": ["A", "A"], "largest_moves": "P by 0.6 Å and As by 0.5 Å", "r2SCAN_energies_along_it_eV": [0.0, 0.08, 0.08, 0.08, 0.0]}], "a_sequence_of_hops_that_repeats": [1, 2, 3, 4], "at_the_highest_saddle": "Nearest to the guest are 1 Ga at 2.15 Å and 2 As at 2.47 Å."}, "r2SCAN_as_relaxed_by_sites_in_the_supercell_eV": {"64": 0.86, "216": 0.8, "64, for the larger cell's form and saddle": 0.87}, "structures": {"about": "The cells are the host's r²SCAN ones. The atoms are those within 4.5 Å of the guest, in Å from it, as r²SCAN relaxed them. The saddle needn't lie beside the lowest form.", "space_group": "F-43m (216)", "conventional_cell_ang": [[5.667, 0.0, 0.0], [0.0, 5.667, 0.0], [0.0, 0.0, 5.667]], "supercell_ang": [[0.0, 0.0, 17.001], [17.001, 0.0, 0.0], [0.0, 17.001, 0.0]], "lowest_form": ["P 0.00 0.00 0.00", "As 1.95 -1.12 0.01", "Ga -0.62 0.89 -1.98", "Ga -0.76 -1.94 0.97", "Ga 2.75 0.89 1.00", "As -1.97 2.37 -0.51", "As -2.02 -0.56 2.52", "As 1.05 2.20 2.29", "Ga -3.28 0.89 0.96", "Ga -0.42 3.63 0.91", "Ga -0.42 0.84 3.74", "Ga 2.64 -2.03 -2.04", "As -1.91 -0.58 -3.39", "As -1.92 -3.46 -0.51", "As 0.98 2.24 -3.28", "As 0.92 -3.30 2.29", "Ga -3.28 -1.98 -1.91"], "highest_saddle": ["P 0.00 0.00 0.00", "Ga -0.14 -0.14 -2.15", "As -1.90 1.57 -0.06", "As 1.57 -1.90 -0.06", "Ga 2.70 -0.18 1.20", "Ga -0.18 2.70 1.21", "As 1.28 1.28 2.61", "Ga -0.11 -3.06 1.22", "Ga -3.06 -0.10 1.22", "As -1.56 -1.56 2.54", "As 1.33 1.33 -3.31", "As -1.64 -1.64 -3.25", "Ga -0.15 -0.15 3.99", "Ga 2.62 2.62 -1.66", "As 4.07 1.23 -0.26", "As 1.23 4.07 -0.26"]}, "warnings_in_any_run_including_those_set_aside": {"cutoff_below_recommended": "The cutoff of 420 eV is below the recommended 500 eV.", "lost_moment": "An atom or the cell lost its initial magnetic moment.", "neb_end_point": "The last end point has a residual force of 0.0986 eV/Å, so the barrier from this end point is underestimated."}, "run_times": ["a first look at one charge, with several r²SCAN relaxations side by side, in our DFT code (65 atoms): 1,438 s on 16 vCPUs (AMD EPYC).", "a stretch of the search, which is many r²SCAN relaxations and elastic bands, in our DFT code, 7 runs (65 atoms): 1,515 to 6,650 s each on 16 vCPUs (AMD EPYC).", "r²SCAN single point, in our DFT code, 2 runs (65 atoms): 70 to 87 s each on 16 vCPUs (AMD EPYC).", "a stretch of the search, which is many r²SCAN relaxations and elastic bands, in our DFT code, 2 runs (217 atoms): 2,175 to 6,316 s each on 32 vCPUs (AMD EPYC).", "r²SCAN single point, at the higher cutoff and on the finer mesh, in our DFT code, 4 runs (217 atoms): 562 to 731 s each on 16 vCPUs (AMD EPYC).", "relaxations in r²SCAN and then in HSE06, in our DFT code, 3 runs (65 atoms): 411 to 447 s each on 16 vCPUs (AMD EPYC).", "elastic bands in r²SCAN and then in HSE06, with their ends' relaxations, in our DFT code (65 atoms): 1,847 s on 16 vCPUs (AMD EPYC).", "HSE06 single point, in our DFT code (65 atoms): 259 s on 16 vCPUs (AMD EPYC).", "r²SCAN single points that test a closed shell against spin-polarised states, in our DFT code (217 atoms): 751 s on 32 vCPUs (AMD EPYC).", "r²SCAN and HSE06 single points that test a closed shell against spin-polarised states, in our DFT code, 2 runs (65 atoms): 1,786 to 1,840 s each on 16 vCPUs (AMD EPYC)."]}